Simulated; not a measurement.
{"formula": "TlFe2S3", "space_group": "P2_1/m", "property": "surface energy and band edges", "of": {"face": "(1 0 -1)", "termination": "Tl, with S at 0.33 Å beneath it as cut"}, "method": {"name": "r²SCAN on a slab, with HSE06 for the band edges that are marked so", "program": "dft", "known_error": "Magnets with a gap are untested, and on ten faces of other crystals ionisation energies were on average 0.8 eV too low in r²SCAN and 0.4 eV off in HSE06, and up to 1.7 and 1.1 too low."}, "notes": ["The slab was started in the crystal's magnetic order, and no other was tried at the face.", "The moments are sizes, for each element's outermost atoms, however deep those lie. Each is within a sphere whose radius is about 0.4 of its atom's shortest bond, so a change in that bond at the face changes the value by that alone.", "The cut breaks 12.2 Tl–S (3.24 to 3.72 Å) bonds per nm², for the two new faces together.", "The slab's atoms weren't shaken in DFT, so any distortion that orders the orbitals at the face may have been missed. In our tests with a U on six faces whose ions have a choice of orbitals, shaking lowered two surface energies, by 12 and 23%.", "The slab is bare and stoichiometric. A learned potential (PET-OMat) chose its cut and starting positions, from which r²SCAN relaxed it, with its middle held. A reconstruction may have been missed.", "The remaining notes are on the crystal's structure and ground state.", "r²SCAN can choose the wrong magnetic order, or give one to a crystal that really has none."], "caution": "Some of these results are doubtful; see the notes after them.", "values": {"surface_energy_J_per_m2": 0.1, "ionisation_energy_eV": 5.41, "electron_affinity_eV": 4.23, "ionisation_energy_hse06_eV": 6.07, "electron_affinity_hse06_eV": 3.79, "gap_at_face_eV": 1.19, "tensile_surface_stress_averaged_over_directions_N_per_m": -0.1, "outer_atoms_move_out_from_slab_middle_A": {"Tl": -0.51}, "moment_within_spheres_of_topmost_atoms_μB": {"Fe": 3.07}, "their_moment_within_spheres_in_the_crystal_μB": {"Fe": 3.07}}, "structure": {"cell": {"a": 7.185, "b": 5.47, "c": 7.228, "beta": 102.86}, "sites": [["Tl", "2e", 0.1711, 0.25, 0.3473], ["Fe", "4f", 0.364, 0.5001, 0.8424], ["S", "2e", 0.1162, 0.25, 0.7911], ["S", "2e", 0.6298, 0.25, 0.8993], ["S", "2e", 0.6311, 0.25, 0.3967]], "relaxed_in": "r²SCAN", "starting_structure": "a measured one from the Crystallography Open Database", "slab": {"atoms": 72, "thickness_A": 16.9, "surface_cell": {"a": 5.47, "b": 17.97, "gamma": 90.0}}}, "ground_state": {"method": "r²SCAN", "program": "dft", "energy_above_hull_meV_per_atom": 0, "magnetic_order": "antiferromagnetic"}, "notes_on_the_results": {"notes": ["The face is weakly bound and r²SCAN lacks long-range dispersion forces, so its surface energy may be too low.", "The values leave out spin–orbit coupling, which takes the crystal's gap from 1.19 to 1.15 eV, and can move both band edges.", "The remaining notes are on the crystal's structure and ground state.", "The crystal's relaxation began in space group Cmcm with 12 atoms in the primitive cell, and didn't keep that symmetry.", "Without a U, the gap in r²SCAN of a compound with moments on an open d shell can be several times too narrow."]}, "run_times": {"this_property": ["The learned potential PET-OMat, first guess at the structure, which DFT may not use (24 atoms): 17 s on 4 vCPUs (AMD EPYC).", "The learned potential PET-OMat, screening and relaxations of candidate slabs, 3 runs (at most 96 atoms): from 37 s (1 face) to 6.7 min (12 faces) on 16 vCPUs (AMD EPYC), summing to 8.8 min.", "r²SCAN relaxation in a fixed cell, 5 runs (spin-polarised, cell with vacuum): from 30 s (24 atoms, 9 k-points, 6 steps) to 68 s (48 atoms, 6 k-points, 10 steps) on 16 vCPUs (AMD EPYC), summing to 3.8 min.", "r²SCAN single point, 9 runs (spin-polarised): from 10 s (24 atoms, 24 k-points) to 58 s (72 atoms, 8 k-points, cell with vacuum) on 16 vCPUs (AMD EPYC), summing to 4.0 min.", "r²SCAN single point (24 atoms, 6 k-points, spin-polarised, cell with vacuum): 29 s on 4 vCPUs (AMD EPYC).", "r²SCAN single point with band energies, 2 runs (spin-polarised, cell with vacuum): 98 s (72 atoms, 8 k-points, bands at 18 k-points) and 2.0 min (48 atoms, 12 k-points, bands at 22 k-points) on 16 vCPUs (AMD EPYC).", "r²SCAN single point with band energies (24 atoms, 12 k-points, bands at 1 k-point, spin-polarised): 18 s on 4 vCPUs (AMD EPYC).", "HSE06 single point with band energies (24 atoms, 12 k-points, bands at 3 k-points, spin-polarised): 55 s on 16 vCPUs (AMD EPYC).", "HSE06 single point, 2 runs (spin-polarised, cell with vacuum): 83 s (24 atoms, 6 k-points) and 2.1 min (48 atoms, 3 k-points) on 16 vCPUs (AMD EPYC).", "Together these used 6.6 vCPU-hours.", "These runs were for 3 cuts of its faces together."]}}